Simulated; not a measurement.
{"formula": "AgBS2", "space_group": "I-42d", "property": "second-order optical susceptibility", "method": {"name": "r²SCAN perturbation theory to third order, for the electrons at low frequency with the ions held", "program": "The DFT code, with our own scripts for the figures over directions", "known_error": "In our tests on 17 crystals with gaps over 1.5 eV in r²SCAN, a main entry was typically 15% from the one measured with infrared light and at worst 3 times it, in NaNO₂, and small entries were far rougher."}, "notes": ["The response has local fields but no excitons, and keeps r²SCAN's own gap, which is about 2.4 eV on its k-mesh, though a mesh can miss the band edges.", "d is half of χ⁽²⁾, in Voigt's notation with x, y and z along a, b and c. Symmetry, and Kleinman's at low frequency, gives the entries that aren't listed, and all change sign in the inverted crystal.", "A powder's d is Kurtz and Perry's root mean square over orientations, which ignores phase matching. The largest d is a size, without its sign.", "The remaining notes are on the crystal's structure and ground state.", "r²SCAN puts Cu's and Ag's filled d levels too high, so such a compound's gap is typically 0.6 to 1.1 eV too narrow, and can close."], "structure": {"cell": {"a": 5.499, "c": 8.539}, "sites": [["Ag", "4a", 0, 0, 0], ["B", "4b", 0, 0, 0.5], ["S", "8d", 0.3397, 0.25, 0.125]], "relaxed_in": "r²SCAN", "starting_structure": "a calculated one from the Alexandria database"}, "values": {"powder_d_pm_per_V": 13.6, "largest_d_with_pump_and_harmonic_polarised_alike_pm_per_V": 18.5, "light_polarised_for_that_d": "at θ = 55° from z and φ = 45° from x", "d_pm_per_V": {"d14": 16.1}, "refractive_indices_for_light_polarised": {"across c": 2.693, "along c": 2.571}, "miller_ratio_pm_per_V": 0.062}, "ground_state": {"method": "r²SCAN", "program": "dft", "energy_above_hull_meV_per_atom": 44, "magnetic_order": "none"}, "notes_on_the_results": {"notes": ["Miller's ratio is the powder's d over the cube of the mean linear susceptibility. The run bounds its own numerical error at 0.03 pm/V in an entry of d.", "The remaining notes are on the crystal's structure and ground state.", "The crystal lies 44 meV per atom above another structure of this formula, one built by analogy with a form of NaBS₂, in space group R3c."]}, "run_times": {"this_property": ["r²SCAN DFPT Raman tensors and χ⁽²⁾ with their ground state (8 atoms, 5×5×5 k-mesh, further k-points of its own for the field's response): 35 s on 16 vCPUs (Intel Xeon)."]}}